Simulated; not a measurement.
{"formula": "ErPt2Si", "space_group": "Pnma", "property": "plasma frequency and Fermi velocity", "method": {"name": "r²SCAN", "program": "Our DFT code and BoltzTraP2 26.3.1", "known_error": "In our tests on 28 metals, its plasma frequencies missed the measured ones by 13% in the median and were mostly too high, most of all in the magnets Fe and FeSn, at 1.7 and 2.6 times the measured."}, "notes": ["BoltzTraP2 interpolated the bands from 140 irreducible k-points. The sums over the Fermi surface are at 300 K, without spin–orbit coupling. The plasma frequency is Drude's, unscreened. All electrons are taken to have one mean free path λ, which isn't calculated. Correlations that make electrons heavier are left out.", "The remaining notes are on the crystal's structure and ground state.", "Er is calculated as trivalent, with its 4f electrons held in the core, so their moment and levels are left out. Its PAW file is pslibrary's, regenerated with an added f projector that was set by agreement with VASP.", "The ground state's values with spin–orbit coupling are our DFT code's without it, plus the changes that VASP finds in r²SCAN, since our DFT code can't add it with our PAW files that hold 4f electrons in the core."], "values": {"plasma_frequency_eV": 2.91, "rms_fermi_velocity_1e5_m_per_s": 3.97, "resistivity_times_mean_free_path_1e-16_ohm_m2": 24.3, "lowest_plasma_frequency_eV": 2.34, "highest_plasma_frequency_eV": 3.17, "resistivity_times_mean_free_path_along_best_axis_1e-16_ohm_m2": 20.0, "resistivity_times_mean_free_path_along_worst_axis_1e-16_ohm_m2": 37.5}, "structure": {"cell": {"a": 7.228, "b": 6.917, "c": 5.472}, "sites": [["Er", "4c", 0.026, 0.25, 0.1374], ["Pt", "8d", 0.1822, 0.0505, 0.5906], ["Si", "4c", 0.3797, 0.25, 0.8637]], "relaxed_in": "r²SCAN", "starting_structure": "a calculated one from the Open Quantum Materials Database"}, "ground_state": {"method": "r²SCAN", "program": "our DFT code", "energy_above_hull_meV_per_atom": 0, "magnetic_order_without_4f_moments": "none"}, "notes_on_the_results": {"notes": ["The plasma frequency is 3.17 eV along c, 3.15 along b and 2.34 along a, with a root mean square of 2.91. On their own k-mesh, these sums have 0.35 states per eV and atom at the Fermi level.", "The resistivity times λ is 20.0 × 10⁻¹⁶ Ω m² along c, 21.3 along b and 37.5 along a, with a harmonic mean of 24.3."]}, "run_times": {"this_property": ["Our DFT code, r²SCAN single point with band energies, 3 runs (16 atoms, 160 k-points): from 16 s (bands at 60 k-points) to 31 s (bands at 320 k-points) on 16 vCPUs (AMD EPYC), summing to 69 s.", "BoltzTraP2, band interpolation and Boltzmann transport, 2 runs (16 atoms, 5 bands): 2 s (140 irreducible k-points) and 3 s (60 irreducible k-points) on 4 vCPUs (AMD EPYC).", "Together these used 19 vCPU-minutes."]}}